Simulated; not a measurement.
{"formula": "Pb3ZrTi2O9", "space_group": "Cm", "property": "large polarons", "method": {"name": "r²SCAN, by Fröhlich's model and Feynman's solution of it, from the band masses, the Born charges and the vibrations at Γ", "program": "dft", "known_error": "In our tests on six simple semiconductors and halides, the electrons' coupling lay within 20% of the value that follows from measurements in five (listed by Devreese, arXiv:cond-mat/0004497) and was half of it in CuCl (whose measured phonon we took from memory), and holes, edges of d or f bands and compounds of Pb, Bi or Po weren't tested."}, "notes": ["Spin–orbit coupling is left out. Where an edge is made of the levels of Pb, other than s levels, it can change that carrier's mass severalfold, and the other values change with the mass.", "Masses are in electron masses, at the polar phonons' energy from each band edge, and α is the Fröhlich coupling. The model leaves out short-range forces, which can trap a carrier whatever its α.", "Here k is in the reciprocal vectors of the cell that is given.", "The remaining notes are on the crystal's structure and ground state.", "The gap in r²SCAN is typically 20 to 30% too narrow, by our tests."], "caution": "Some of these results are doubtful; see the notes after them.", "values": {"electron_frohlich_coupling": null, "electron_polaron_binding_meV": null, "electron_polaron_mass_m_e": null, "hole_frohlich_coupling": 2.04, "hole_polaron_binding_meV": 117, "hole_polaron_mass_m_e": 0.9, "mean_longitudinal_polar_phonon_meV": 56}, "structure": {"cell": {"a": 10.276, "b": 5.604, "c": 7.035, "beta": 94.12}, "sites": [["Pb", "2a", 0, 0, 0], ["Pb", "2a", 0.3231, 0, 0.6337], ["Pb", "2a", 0.6577, 0, 0.3081], ["Zr", "2a", 0.6818, 0, 0.8039], ["Ti", "2a", 0.0066, 0, 0.4733], ["Ti", "2a", 0.3522, 0, 0.1323], ["O", "2a", 0.2168, 0, 0.275], ["O", "2a", 0.5385, 0, 0.9697], ["O", "2a", 0.8699, 0, 0.6121], ["O", "4b", 0.1232, 0.2377, 0.6052], ["O", "4b", 0.2997, 0.2449, 0.9496], ["O", "4b", 0.4615, 0.2527, 0.2828]], "relaxed_in": "r²SCAN", "starting_structure": "a calculated one from the Alexandria database"}, "ground_state": {"method": "r²SCAN", "program": "dft", "energy_above_hull_meV_per_atom": 20, "magnetic_order": "none"}, "notes_on_the_results": {"notes": ["ε∞ is 5.96 and ε₀ is 108, and 1/ε∞ − 1/ε₀, as a mean over directions, is 0.156. The longitudinal polar modes that screen most lie between 15 and 94 meV. One mean stands for them only roughly.", "Electrons, at Γ: the conductivity mass is 1.0, and α uses ⟨√m⟩² = 1.3. Summed over the polar modes, α is 3.00, and with a mean phonon of 55 meV the length √(ħ/2mω) is 7.2 Å. The polaron is bound by 171 meV, and its mass is 2.8. With the band's anisotropy, the coupling is taken to add to the polaron's mass as α = 4.14 would in a round band. By direction and band, the masses run from about 0.65 to 10 or more, so one mass stands for them only roughly. None of these numbers for the electrons counts as a value, since in r²SCAN another valley at the zone-boundary point k = (1, 0, −0.5), or a flat stretch of the band, lies within 0.05 eV of their edge, and the model leaves that out.", "Holes, at the zone-boundary point k = (0.5, 0.5, −0.5): the conductivity mass is 0.58, and α uses ⟨√m⟩² = 0.62. Summed over the polar modes, α is 2.04, and with a mean phonon of 56 meV the length √(ħ/2mω) is 10.5 Å. The polaron is bound by 117 meV, and its mass is 0.90. By direction and band, the masses run from about 0.34 to 1.1 or more, so one mass stands for them only roughly."]}, "run_times": {"this_property": ["r²SCAN DFPT Γ-point phonons, permittivity and Born charges with their ground state (15 atoms, 48 k-points, further k-points of its own for the field's response): 48 s on 16 vCPUs (AMD EPYC).", "r²SCAN DFPT Γ-point phonons with their ground state (15 atoms, 240 k-points): 1.9 min on 16 vCPUs (AMD EPYC).", "r²SCAN single point with band energies, 2 runs (15 atoms, 48 k-points): 16 s (bands at 105 k-points) and 17 s (bands at 189 k-points) on 16 vCPUs (AMD EPYC).", "r²SCAN single point with band energies, 2 runs (15 atoms, 48 k-points, bands at 20 k-points): 17 to 20 s each on 4 vCPUs (AMD EPYC).", "Together these used 55 vCPU-minutes."]}}